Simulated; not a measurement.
{"defect": "a vacancy of O", "place": "3.7 Å into the amorphous HfO₂ from interface 1, amorphous InGaZn₄O₇ under amorphous HfO₂", "stack": "amorphous HfO₂ on amorphous InGaZn₄O₇", "series": ["the O vacancy in a stack of amorphous HfO₂ on amorphous InGaZn₄O₇, by its depth at interface 1, amorphous InGaZn₄O₇ under amorphous HfO₂"], "model": "The clean cell has 263 atoms and is 11.0 × 11.0 Å in the plane. It repeats 14 Å of amorphous InGaZn₄O₇ and 12 Å of amorphous HfO₂, with no vacuum. The periodic stack has 14 Å of amorphous InGaZn₄O₇ and 12 Å of amorphous HfO₂, with two abrupt interfaces and no hydrogen. Both glasses were melted and quenched together, with walls to keep their cations from mixing, on the learned potential NEP89, and then annealed on the learned potential PET-MAD, while a restraint kept the layers from polarising along the normal. This one was chosen from 10 that r²SCAN relaxed, by their energies, gaps, built-in fields and odd coordinations. r²SCAN aged it by keeping whichever of 560 local disturbances lowered it, and relaxed its atoms and its period at a fixed area. It is one model of many possible local structures.", "method": "Plane-wave PAW DFT in our DFT code, with waves that fade out about a cutoff of 510 eV and end at 561, the one k-point (¼, ¼, ¼) and 0.01 eV of Gaussian smearing. The meta-GGA r²SCAN and the screened hybrid HSE06 each relaxed all the atoms, at a fixed lattice. The learned potential PET-MAD, which knows no charge, relaxed 34 starts near this site and proposed 4 forms. Rough neutral single points, and then the relaxed states' orbitals, suggested which charges could be stable with the Fermi level between about -0.1 and 4.1 eV on HSE06's scale below. No charge past ±4 was tried, nor past ±2 in a cell that differs from the clean one only by an O atom or an added H. r²SCAN relaxed the likeliest forms, and some that were built by rule, with the charge +2, +1 or 0. In each charge that it held, it also relaxed any new form among the lowest two that another learned potential found from those forms and 32 or more distortions. That search had two rounds, whose starts and forms are counted together, repeats included. The second had more and other distortions, and handed up to twice as many forms to r²SCAN. HSE06 relaxed the lowest of them and further starts, with the charge +2 or 0. Each charge's lowest state was then solved again, in every functional, with a free spin and a search for lower electronic states. A charge counts only if it stays at the defect. Its periodic images are removed by this study's own solution of Komsa and Pasquarello's model, with a Gaussian charge and a fitted dipole between layers of calculated permittivity, lined up at the far atoms. As a check, HSE06 relaxed each state again in a cell of twice the area, without that search. A layer's band edges are calculated apart, in the same functional on a k-mesh, and lined up by the potential at its inner atoms. They are the bulk material's, and lack a thin layer's confinement, though a monolayer's are those of the lone sheet. A crystal's have r²SCAN's shift from spin–orbit coupling, which nothing else has, and a glass's lie in the tails of its bands. No energy has vibrations or temperature.", "known_errors": "Against 10 measured levels of dangling bonds at Si and SiC under SiO₂, HSE06 was 0.58 eV off on average (28% of the gap). That failed our check, as it did no better between like cases than predicting no change. On Si its +1/0 levels were on average 0.31 eV too low (28%), and its 0/−1 levels 0.13 eV too high (12%). On SiC those of a C adatom over a second-layer C, which may not be the measured centre, were 2.01 eV too high (62%). Against 46 measured levels of main-group defects in bulk crystals, placed in the middle of such stacks' channels, HSE06 gave a value for 43, and was 0.13 eV off on average (7% of the gap). That missed our marks, but beat predicting no change between like cases. Against 24 measured levels of transition metals placed likewise, HSE06 was 0.18 eV off on average (13% of the gap). That passed our check. Against 9 measured levels in insulators, which are less surely assigned, HSE06 gave a value for 7, and was 0.54 eV off on average (8% of the insulator's calculated gap), mostly too low. That missed our marks, but beat predicting no change between like cases. Against 36 measured valence offsets at insulators, HSE06 was 0.73 eV off on average (36% of their size), mostly too low. That missed our marks, but beat predicting no change between like cases. HSE06's isotropic hyperfine couplings were a median of 22% from 9 measured ones. That missed our marks, but beat predicting no change between like cases. A 4×4 k-mesh moved r²SCAN's formation energies of seven defects by up to 0.03 eV (about 1%) in a stack on Si that is 12 Å wide, and a Si vacancy's by 0.18 eV (about 5%) in one of 11 Å. The search for forms had one round unless the method says two, and it can miss a lower one, above all in a glass. After one round, a harder search put some charge over 0.1 eV lower in r²SCAN in 18 of 70 random defects, by 0.55 eV on average (19% of those formation energies) and up to 1.3. After two, a third round did so in 8 of 50 others, by 0.47 eV on average (23% of those formation energies) and up to 1.0. A state with fewer than two unpaired electrons had our DFT code's light search for lower electronic states, and its standard one lowered none of 180 such states. In 139 defects, VASP's r²SCAN levels on the same structures differed by 0.02 eV on average (0.8% of the first layer's HSE06 gap).", "notes": ["In HSE06's charge +2 every held start rebonded, so that the defect left the site at which it was made, or spread into the glass.", "In HSE06's charge +2 the atoms that have moved or rebonded reach nearly or right across the cell, so that form may need its own periodic images. ", "No vacancy was annealed. An ionic glass can close up around an ionised one, so charge +2 may reach lower forms, which would raise its levels. In two bulk cells of amorphous IGZO, anneals gained 0.5 to 0.9 eV, though much of that may have been the glass's own ageing.", "None of the other charges that were tried gave HSE06 a deep level in that range. This cell can't show a shallow level.", "The defect may have further levels in its own layer's wider gap, since a charge whose orbital lies in the bands of amorphous InGaZn₄O₇ can't be kept on it here.", "In HSE06 the valence band of amorphous HfO₂ reaches into the gap of amorphous InGaZn₄O₇, to 0.19 eV, so a level or a Fermi level under that lies in that band."], "conventions": "Edges, levels and orbitals count from each functional's own valence edge of amorphous InGaZn₄O₇, where that layer comes nearest to the defect. A formation energy has the Fermi level there, and exchanges atoms with O₂ molecules. Atoms keep their numbers in the clean stack. The near atoms' places count from the defect's centre, with z across the layers. Each is at its periodic image nearest that, so a bond may cross the cell's edge. An IAO charge is an atom's charge in our DFT code's intrinsic atomic orbitals.", "the_site_in_the_clean_stack_in_HSE06": {"atoms": [{"atom": "O139", "bonds_angstrom": ["Hf 2.066", "Hf 2.100", "Hf 2.248"], "bond_angles_degrees": [104.2, 117.7, 126.0], "iao_charge": -0.82}], "distances_between_its_neighbours_angstrom": [3.43, 3.69, 3.71]}, "band_edges_eV": {"HSE06": {"amorphous InGaZn₄O₇": {"valence": 0.0, "conduction": 2.47}, "amorphous HfO₂": {"valence": 0.19, "conduction": 5.74}}, "HISS": {"amorphous InGaZn₄O₇": {"valence": 0.0, "conduction": 3.4}, "amorphous HfO₂": {"valence": 0.22, "conduction": 6.58}}, "TASK": {"amorphous InGaZn₄O₇": {"valence": 0.0, "conduction": 2.25}, "amorphous HfO₂": {"valence": 0.02, "conduction": 5.33}}, "r²SCAN": {"amorphous InGaZn₄O₇": {"valence": 0.0, "conduction": 1.32}, "amorphous HfO₂": {"valence": 0.06, "conduction": 4.51}}}, "lowest held charges as the Fermi level rises through the gap of amorphous InGaZn₄O₇": {"HSE06": ["+2"], "HISS": ["+2"], "TASK": ["+2"], "r²SCAN": ["+2"]}, "charge_states": [{"charge": "+2", "formation_energy_eV": {"HSE06": -3.35, "HISS": -4.22, "r²SCAN": -1.24}, "in_HSE06": {"net_spin_moment_mu_B": 0, "atoms": [{"atom": "Hf172", "bonds_angstrom": {"O115": 1.955, "O262": 2.06, "O200": 2.111, "O77": 2.231, "O250": 2.262, "O187": 2.367, "O71": 2.434}, "iao_charge": 1.56, "iao_charge_in_the_clean_stack": 1.54}, {"atom": "Hf158", "bonds_angstrom": {"O213": 1.96, "O77": 2.018, "O194": 2.023, "O196": 2.033, "O195": 2.122, "O200": 2.506}, "iao_charge": 1.53, "iao_charge_in_the_clean_stack": 1.54}, {"atom": "Hf168", "bonds_angstrom": {"O77": 2.059, "O254": 2.077, "O238": 2.088, "O250": 2.13, "O136": 2.171, "O131": 2.174, "O218": 2.332}, "iao_charge": 1.51, "iao_charge_in_the_clean_stack": 1.53}, {"atom": "O70", "bonds_angstrom": {"Hf177": 2.057, "Hf151": 2.137, "Hf157": 2.253}, "bond_angles_degrees": [102.6, 103.9, 145.5], "iao_charge": -0.81, "iao_charge_in_the_clean_stack": -0.83}, {"atom": "Hf153", "bonds_angstrom": {"O69": 2.025, "O115": 2.03, "O194": 2.036, "O184": 2.107, "O224": 2.179, "O200": 2.364, "O94": 2.474}, "iao_charge": 1.53, "iao_charge_in_the_clean_stack": 1.52}, {"atom": "O77", "bonds_angstrom": {"Hf158": 2.018, "Hf168": 2.059, "Hf172": 2.231}, "bond_angles_degrees": [104.6, 114.1, 138.5], "iao_charge": -0.78, "iao_charge_in_the_clean_stack": -0.78}, {"atom": "Hf164", "bonds_angstrom": {"O184": 2.057, "O219": 2.103, "O72": 2.154, "O218": 2.168, "O136": 2.196, "O135": 2.207, "O233": 2.301}, "iao_charge": 1.58, "iao_charge_in_the_clean_stack": 1.55}, {"atom": "O119", "bonds_angstrom": {"Hf165": 2.018, "Hf152": 2.038, "Hf180": 2.098}, "bond_angles_degrees": [98.4, 122.1, 139.5], "iao_charge": -0.74, "iao_charge_in_the_clean_stack": -0.77}], "distances_across_the_defect_angstrom": {"Hf172–Hf168": 3.4, "Hf172–Hf158": 3.57, "Hf158–Hf168": 3.81}, "new_bonds_angstrom": {"O77–Hf172": 2.23, "O94–Hf153": 2.47, "O133–Hf144": 2.34, "O136–Hf164": 2.2, "O136–Hf168": 2.17, "Hf158–O200": 2.51, "Hf172–O250": 2.26, "Hf179–O198": 2.73}, "broken_bonds_angstrom": {"O70–Hf153": 3.03, "O77–Hf164": 3.79, "O119–Hf171": 2.99, "O136–Hf161": 3.37, "O136–Hf182": 2.83, "Hf144–O200": 3.37, "Hf172–O251": 3.29}, "largest_move_of_a_host_atom_angstrom": {"within 5 Å": 1.94, "beyond": 0.42}, "included_correction_for_periodic_images_eV": 0.13, "near_atoms_angstrom": {"O77": [-0.07, -0.57, -0.01], "Hf172": [-0.99, 1.14, 1.09], "Hf158": [1.84, -0.94, 0.5], "O200": [0.92, 0.87, 1.96], "Hf168": [-1.67, -1.56, -0.84], "O71": [-0.3, 2.31, -0.93], "O250": [-2.67, -0.26, 0.52], "O238": [-2.14, 0.22, -1.82], "O195": [2.57, -0.06, -1.29], "O115": [-1.52, 0.15, 2.69], "O194": [1.58, -1.66, 2.37], "Hf145": [-0.99, 1.66, -2.76], "O196": [3.32, 0.36, 1.02], "O136": [-0.57, -3.43, -0.69], "Hf153": [0.12, -0.76, 3.46], "O262": [-2.53, 2.44, 0.65], "O184": [-1.03, -2.27, 2.56], "O131": [-1.01, -1.95, -2.88], "O213": [2.65, -2.67, 0.04], "O218": [-2.66, -2.92, 0.77], "Hf157": [-2.91, -1.49, 2.41], "O187": [-1.14, 2.79, 2.79], "Hf164": [-0.88, -3.98, 1.42], "O254": [-3.0, -2.89, -1.72], "O69": [-0.01, 0.57, 4.98], "O233": [0.99, -4.98, 0.52], "O72": [0.64, -4.19, 2.93], "O94": [2.25, -0.47, 4.69], "O219": [-1.46, 5.08, 0.83], "O224": [0.58, -2.42, 4.8], "O70": [-2.66, -1.17, 4.62], "O135": [-1.87, -4.98, 3.11], "Hf177": [-3.79, 0.52, 4.97], "Hf152": [2.36, 4.13, 5.3], "Hf151": [-2.54, -2.11, 6.54], "Hf165": [5.46, 3.85, 3.6], "O119": [4.38, 3.81, 5.3], "Hf180": [4.65, 3.53, 7.36]}}}], "to_add_to_HSE06's_formation_energies_eV": {"with O from amorphous HfO₂ that is in equilibrium with the element Hf": -5.2}, "charges_tried_and_not_held": {"HSE06": {"0": "an electron lay in the stack's own empty states, wholly or in part"}, "r²SCAN": {"+1": "an electron lay in the stack's own empty states, wholly or in part", "0": "an electron lay in the stack's own empty states, wholly or in part"}}, "agreement_of_the_functionals": {"formation_energies_of_one_sign": "1 of 1"}, "run_times": ["r²SCAN relaxation in our DFT code, 8 runs (262 to 263 atoms): 108 to 983 s each on 16 vCPUs (AMD EPYC).", "search of the defect's forms with the learned potential PET-MAD, 2 runs (262 atoms): 714 to 1,008 s each on 16 vCPUs (AMD EPYC).", "r²SCAN single point with a search for lower states in our DFT code, 2 runs (262 to 263 atoms): 173 to 267 s each on 32 vCPUs (AMD EPYC, Intel Xeon).", "r²SCAN rough single points on the proposed forms in our DFT code (262 atoms): 118 s on 16 vCPUs (AMD EPYC).", "relaxations with a learned potential, and not DFT, 2 runs (262 atoms): 11 to 17 s each on one shared H100.", "HSE06 relaxation in our DFT code, 5 runs (262 to 526 atoms): 25 to 107 s each on one H200.", "HSE06 single point with a search for lower states in our DFT code (263 atoms): 1,211 s on 32 vCPUs (AMD EPYC).", "HSE06 single point with a search for lower states in our DFT code (262 atoms): 63 s on one H100.", "HISS single point with a search for lower states in our DFT code (262 atoms): 95 s on one H200.", "HISS single point with a search for lower states in our DFT code (263 atoms): 1,617 s on 32 vCPUs (AMD EPYC).", "TASK single point with a search for lower states in our DFT code, 2 runs (262 to 263 atoms): 174 to 325 s each on 32 vCPUs (AMD EPYC)."]}